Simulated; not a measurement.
{"series": "Ions by the loss of Cp from MCp2(SiH3), in the gas", "what_changes": "the central atom, M", "about": "These values are gathered from the members' own records, and the series may have further members that aren't given here. A pair of members is compared in the methods that have both. The methods disagree on it if two put it in opposite orders, each by more than any stated margin, and it's otherwise too close to tell if one is within that margin. Signs are counted likewise. A percentage is null where the mean size is within the margin. Agreement between methods doesn't show that they're right.", "quantities": [{"quantity": "the threshold at 0 K of dissociative attachment, with the electron on what is lost, in eV", "methods_and_checks": ["A threshold is the least energy that an electron has to bring for the parts at rest, with no barrier or resonance calculated, and a negative one means that the step gives out energy. Single points in PySCF, in a triple-zeta basis with diffuse functions (quadruple zeta for CCSD(T)), on ωB97X-D3(BJ) structures, with a shared spin–orbit shift and, unless the value is vertical, zero-point energy. A member may never have been made. Each ion has the lowest form that any start reached. Other isomers weren't searched for, and may lie lower. Thresholds of attachment aren't checked against measurements."], "members": [{"member": "e⁻ + ScCp2(SiH3) → ScCp(SiH3) + Cp⁻", "ωB97M-V": 2.6, "PBE0-D3(BJ)": 2.64, "r²SCAN-D4": 2.72, "B2GP-PLYP-D3(BJ)": 2.89}, {"member": "e⁻ + YCp2(SiH3) → YCp(SiH3) + Cp⁻", "ωB97M-V": 3.04, "PBE0-D3(BJ)": 2.89, "r²SCAN-D4": 2.83, "B2GP-PLYP-D3(BJ)": 3.07}, {"member": "e⁻ + LaCp2(SiH3) → LaCp(SiH3) + Cp⁻", "ωB97M-V": 2.77, "PBE0-D3(BJ)": 2.58, "r²SCAN-D4": 2.48, "B2GP-PLYP-D3(BJ)": 2.8}], "agreement": {"margin": 0.05, "all methods": {"on_each_member's_sign": {"agree": 3, "disagree": 0}, "on_each_pair's_order": {"agree": 2, "disagree": 1}}, "PBE0-D3(BJ) against ωB97M-V": {"on_each_member's_sign": {"agree": 3, "disagree": 0}, "on_each_pair's_order": {"agree": 2, "disagree": 1}, "mean_difference": -0.1, "mean_absolute_difference_as_percent_of_the_mean_size": 4.5, "mean_absolute_difference_in_changes_between_members_as_percent_of_their_mean_size": 52.3}, "r²SCAN-D4 against ωB97M-V": {"on_each_member's_sign": {"agree": 3, "disagree": 0}, "on_each_pair's_order": {"agree": 2, "disagree": 1}, "mean_difference": -0.127, "mean_absolute_difference_as_percent_of_the_mean_size": 7.4, "mean_absolute_difference_in_changes_between_members_as_percent_of_their_mean_size": 93.2}, "B2GP-PLYP-D3(BJ) against ωB97M-V": {"on_each_member's_sign": {"agree": 3, "disagree": 0}, "on_each_pair's_order": {"agree": 2, "disagree": 1}, "mean_difference": 0.117, "mean_absolute_difference_as_percent_of_the_mean_size": 4.2, "mean_absolute_difference_in_changes_between_members_as_percent_of_their_mean_size": 59.1}}}, {"quantity": "the threshold at 0 K of dissociative ionisation, in eV", "methods_and_checks": ["A threshold is the least energy that an electron has to bring for the parts at rest, with no barrier or resonance calculated, and a negative one means that the step gives out energy. Single points in PySCF, in a triple-zeta basis with diffuse functions (quadruple zeta for CCSD(T)), on ωB97X-D3(BJ) structures, with a shared spin–orbit shift and, unless the value is vertical, zero-point energy. A member may never have been made. Each ion has the lowest form that any start reached. Other isomers weren't searched for, and may lie lower. The check that follows covers only the members that are marked as within it. On 16 measured thresholds of dissociative ionisation (of halomethanes, three hydrides and three carbonyls), ωB97M-V is off by a mean of 0.25 eV (2.1%), which passes the limit of 3% that was set beforehand, as do its trends."], "members": [{"member": "e⁻ + ScCp2(SiH3) → ScCp(SiH3)⁺ + Cp + 2 e⁻", "ωB97M-V": 10.48, "PBE0-D3(BJ)": 10.38, "r²SCAN-D4": 10.32, "B2GP-PLYP-D3(BJ)": 10.69}, {"member": "e⁻ + YCp2(SiH3) → YCp(SiH3)⁺ + Cp + 2 e⁻", "ωB97M-V": 10.26, "PBE0-D3(BJ)": 10.1, "r²SCAN-D4": 10.04, "B2GP-PLYP-D3(BJ)": 10.39}, {"member": "e⁻ + LaCp2(SiH3) → LaCp(SiH3)⁺ (rearranged) + Cp + 2 e⁻", "note": "LaCp(SiH3)⁺ has 2 new La–H contacts at a bonding distance (2.36, 2.52 Å). So this value isn't comparable with an intact ion's.", "ωB97M-V": 9.31, "PBE0-D3(BJ)": 9.22, "r²SCAN-D4": 9.14, "B2GP-PLYP-D3(BJ)": 9.5}], "agreement": {"margin": 0.05, "all methods": {"on_each_member's_sign": {"agree": 3, "disagree": 0}, "on_each_pair's_order": {"agree": 3, "disagree": 0}}, "PBE0-D3(BJ) against ωB97M-V": {"on_each_member's_sign": {"agree": 3, "disagree": 0}, "on_each_pair's_order": {"agree": 3, "disagree": 0}, "mean_difference": -0.117, "mean_absolute_difference_as_percent_of_the_mean_size": 1.2, "mean_absolute_difference_in_changes_between_members_as_percent_of_their_mean_size": 6.0}, "r²SCAN-D4 against ωB97M-V": {"on_each_member's_sign": {"agree": 3, "disagree": 0}, "on_each_pair's_order": {"agree": 3, "disagree": 0}, "mean_difference": -0.183, "mean_absolute_difference_as_percent_of_the_mean_size": 1.8, "mean_absolute_difference_in_changes_between_members_as_percent_of_their_mean_size": 5.1}, "B2GP-PLYP-D3(BJ) against ωB97M-V": {"on_each_member's_sign": {"agree": 3, "disagree": 0}, "on_each_pair's_order": {"agree": 3, "disagree": 0}, "mean_difference": 0.177, "mean_absolute_difference_as_percent_of_the_mean_size": 1.8, "mean_absolute_difference_in_changes_between_members_as_percent_of_their_mean_size": 6.8}}}, {"quantity": "the threshold at 0 K of dissociative attachment, with the electron on what remains, in eV", "methods_and_checks": ["A threshold is the least energy that an electron has to bring for the parts at rest, with no barrier or resonance calculated, and a negative one means that the step gives out energy. Single points in PySCF, in a triple-zeta basis with diffuse functions (quadruple zeta for CCSD(T)), on ωB97X-D3(BJ) structures, with a shared spin–orbit shift and, unless the value is vertical, zero-point energy. A member may never have been made. Each ion has the lowest form that any start reached. Other isomers weren't searched for, and may lie lower. Thresholds of attachment aren't checked against measurements."], "members": [{"member": "e⁻ + ScCp2(SiH3) → ScCp(SiH3)⁻ + Cp", "note": "The methods disagree on the spin of ScCp(SiH3)⁻: the singlet is lower in B2GP-PLYP-D3(BJ), by up to 0.02 eV. The relaxed ScCp(SiH3)⁻ is taken as the triplet in every method.", "ωB97M-V": 3.82, "PBE0-D3(BJ)": 3.63, "r²SCAN-D4": 3.51, "B2GP-PLYP-D3(BJ)": 4.11}, {"member": "e⁻ + YCp2(SiH3) → YCp(SiH3)⁻ + Cp", "ωB97M-V": 3.89, "PBE0-D3(BJ)": 3.81, "r²SCAN-D4": 3.57, "B2GP-PLYP-D3(BJ)": 3.97}, {"member": "e⁻ + LaCp2(SiH3) → LaCp(SiH3)⁻ + Cp", "note": "The methods disagree on the spin of LaCp(SiH3)⁻: the triplet is lower in r²SCAN-D4, by up to 0.02 eV. The relaxed LaCp(SiH3)⁻ is taken as the singlet in every method. In ωB97M-V, LaCp(SiH3)⁻ is a mixture of spins (⟨S²⟩ is 0.29, against 0.00 for a pure singlet), and no energy is corrected for that.", "ωB97M-V": 3.75, "PBE0-D3(BJ)": 3.5, "r²SCAN-D4": 3.33, "B2GP-PLYP-D3(BJ)": 3.85}], "agreement": {"margin": 0.05, "all methods": {"on_each_member's_sign": {"agree": 3, "disagree": 0}, "on_each_pair's_order": {"agree": 2, "disagree": 1}}, "PBE0-D3(BJ) against ωB97M-V": {"on_each_member's_sign": {"agree": 3, "disagree": 0}, "on_each_pair's_order": {"agree": 3, "disagree": 0}, "mean_difference": -0.173, "mean_absolute_difference_as_percent_of_the_mean_size": 4.5, "mean_absolute_difference_in_changes_between_members_as_percent_of_their_mean_size": 121.4}, "r²SCAN-D4 against ωB97M-V": {"on_each_member's_sign": {"agree": 3, "disagree": 0}, "on_each_pair's_order": {"agree": 3, "disagree": 0}, "mean_difference": -0.35, "mean_absolute_difference_as_percent_of_the_mean_size": 9.2, "mean_absolute_difference_in_changes_between_members_as_percent_of_their_mean_size": 78.6}, "B2GP-PLYP-D3(BJ) against ωB97M-V": {"on_each_member's_sign": {"agree": 3, "disagree": 0}, "on_each_pair's_order": {"agree": 2, "disagree": 1}, "mean_difference": 0.157, "mean_absolute_difference_as_percent_of_the_mean_size": 4.1, "mean_absolute_difference_in_changes_between_members_as_percent_of_their_mean_size": 150.0}}}]}